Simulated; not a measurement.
{"formula": "Ra2YWO6", "space_group": "R-3m", "property": "a calculation that gave no result", "of": {"calculation": "magnetocrystalline anisotropy", "settings": {"functional": "r2SCAN", "self-consistent": false}}, "method": {"name": "magnetocrystalline anisotropy, for the crystal as relaxed in r²SCAN+U (U = 3 eV on W)", "program": "dft"}, "notes": ["The remaining notes are on the crystal's structure and ground state.", "Nearly all the compounds of Ra from which the hull is built are copies of like elements' compounds, so a missing competing phase is likelier than usual.", "The gap in r²SCAN+U may be too narrow, but a U on Mo or W can also open a gap in a crystal that is really a metal.", "The magnetic orders were compared without spin–orbit coupling, which is strong on W, and can change which is lowest.", "r²SCAN+U can choose the wrong magnetic order, or give one to a crystal that really has none.", "A U can give moments to a compound with one d electron that really has none, as it does the metal SrVO₃, and VO₂, whose ions really pair.", "With a U, an order of the d orbitals can distort a crystal far more than it really does."], "caution": "The crystal's structure or ground state is in some doubt; see the notes after the results.", "structure": {"cell": {"a": 6.048, "c": 14.553}, "sites": [["Ra", "6c", 0, 0, 0.2514], ["Y", "3a", 0, 0, 0], ["W", "3b", 0, 0, 0.5], ["O", "18h", 0.1574, 0.8426, 0.5768]], "relaxed_in": "r²SCAN+U (U = 3 eV on W)", "starting_structure": "a guess, made by putting other elements into another crystal's structure, with its cell estimated from like compounds, by learned potentials and a fit to DFT's volumes"}, "ground_state": {"method": "r²SCAN+U", "program": "dft", "energy_above_hull_meV_per_atom": 0, "magnetic_order": "antiferromagnetic"}, "notes_on_the_results": {"notes": ["The anisotropy is not settled, since r²SCAN loses the gap that the crystal has in its ground state; and since the spins' response to spin–orbit coupling could not be solved in second variation. The finest k-mesh has 147 points, with a smearing of 0.1 eV.", "The remaining notes are on the crystal's structure and ground state.", "The crystal's relaxation began in space group Fm-3m with 10 atoms in the primitive cell, and didn't keep that symmetry.", "The lowest calculated mixture of competing phases rests on the fitted energy of W, with which that metal's compounds are usually off by 0.1 eV for each of its atoms, and seldom by over 0.3. Alloys and other metal-rich compounds of W are left out in r²SCAN+U, and one of them might lower the mixture."]}, "run_times": {"this_calculation": ["r²SCAN single point with force-theorem magnetic anisotropy, stopped by an error (20 atoms, 32 k-points, spin-polarised): 41 s on 16 vCPUs (Intel Xeon).", "r²SCAN single point, 2 runs (20 atoms, 32 k-points, spin-polarised): 70 to 76 s each on 4 vCPUs (Intel Xeon).", "r²SCAN single point, 2 runs (20 atoms, 147 k-points, spin-polarised): 58 to 69 s each on 16 vCPUs (Intel Xeon).", "pymatgen, Ewald sums of magnetic dipoles: 2 s on 4 vCPUs (AMD EPYC).", "Together these used 55 vCPU-minutes."]}}